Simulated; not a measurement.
{"material": "amorphous Al₅₄Na₂₅P₁₁Si₁₀ oxide", "family": "silicate glasses and oxynitrides", "design": {"base": "Al", "second": "Si", "second_percent": 10, "third": "P", "third_percent": 11, "fourth": "Na", "fourth_percent": 25, "nitrogen": 0}, "nominal_atomic_percent": {"Al": 22.41, "Na": 10.37, "O": 58.51, "P": 4.56, "Si": 4.15}, "method": "One cell of this glass, which learned potentials quenched from the melt and DFT then relaxed. One cell's values scatter about the glass's. Springs kept the hot anions from pairing. So fast a quench leaves more disorder than a real glass has, and the composition may really crystallise or unmix. VASP then calculated the cells in r²SCAN+rVV10 at one k-point, without spin. A cell counts as relaxed if no force is over 0.15 eV/Å. A learned potential proposes how the ions follow a strain or a field, and directions in which it slides are pinned. That can leave one cell's modulus a fifth too high. The moduli are Voigt's averages, an upper bound. Neighbours are counted within 1.32 times the cation's usual distance to its three nearest anions, and their means are over the cations. The mean bond length averages each kind of bond's median. The formation energy is from the elements' crystals and molecules, whose runs had their own cutoff and k-meshes, with no correction. The electrons' responses are plain r²SCAN's. The spectrum is of independent electrons on a finer mesh, with the empty bands raised by HSE06's shift. Tauc's line is fitted where α is 30,000 to 200,000 per cm, and no gap is given where it ends well below the cells' lowest transitions. The index is at 633 nm, from ε∞ in a finite field, with that spectrum's dispersion.", "check_against_measurements": {"summary": "Against measurements on dense films and bulk glasses of oxides and oxynitrides, this method's mean error, and its root-mean-square error in a change, were: density 1% low and 5% (45 cases); Young's modulus 18% low and 21% (29 cases); index 1% high and 3% (34 cases); dielectric constant κ 3% low and 37% (76 cases); Tauc gap 13% low and 23% (31 cases, and 1 with no value). Over amorphous materials of all sorts, they were 1% high and 2% for 50 bond lengths, and 1% high and 13% for 53 coordination numbers. No formation energy or thermal conductivity was compared.", "properties": {"density": {"bar": "met", "least_change_taken_as_resolved": "12%"}, "Young's modulus": {"bar": "missed, with an error in a change of 21% (23% among films), against a bar of 11% and 64% for predicting no change", "least_change_taken_as_resolved": "26%"}, "refractive index": {"bar": "missed, with an error in a change of 4.1% among films, against a bar of 3.5% and 19% for predicting no change", "least_change_taken_as_resolved": "7%"}, "dielectric constant κ": {"bar": "missed, with an error in a change of 37% (45% among films), against a bar of 15% and 90% for predicting no change", "least_change_taken_as_resolved": "45%"}, "Tauc gap": {"bar": "missed, with an error in a change of 23%, against a bar of 9% and 39% for predicting no change", "least_change_taken_as_resolved": "26%"}, "mean bond length": {"bar": "missed, with an error in a change of 2.7% among films, against a bar of 2% and 22% for predicting no change", "least_change_taken_as_resolved": "4%"}, "mean coordination number": {"bar": "missed, with an error in a change of 13% (15% among films), against a bar of 10% and 69% for predicting no change", "least_change_taken_as_resolved": "17%"}}}, "atoms_in_the_cell": {"Al": 22, "Na": 11, "O": 59, "P": 5, "Si": 4}, "density_g_per_cm3": 2.703, "youngs_modulus_gpa": 66.211, "mean_coordination": 4.619, "mean_bond_length_angstrom": 1.958, "formation_energy_ev_per_atom": -2.893, "static_dielectric_constant": 7.398, "refractive_index": 1.561, "tauc_gap_ev": 5.577, "bulk_modulus_gpa": 46.152, "shear_modulus_gpa": 26.255, "electronic_dielectric_constant": 2.403, "hse06_gap_between_levels_at_gamma_ev": 5.029, "failures": [], "structure_from_the_learned_potential": {"cubic_cell_side_angstrom": 10.811, "positions_angstrom": {"Al": [[2.605, 9.923, 3.354], [1.464, 7.395, 4.713], [3.586, 8.024, 0.736], [8.939, 6.728, 4.506], [10.318, 5.943, 0.311], [2.703, 2.882, 1.859], [4.344, 8.71, 5.084], [0.132, 3.972, 3.655], [4.11, 6.63, 2.942], [6.304, 10.755, 5.913], [8.58, 3.358, 0.979], [0.333, 5.384, 6.423], [6.911, 0.43, 1.142], [5.559, 4.398, 1.594], [4.433, 2.726, 6.447], [5.007, 9.759, 2.215], [10.625, 8.279, 2.482], [1.72, 5.762, 1.843], [8.065, 4.039, 3.577], [0.608, 3.21, 10.719], [5.76, 5.43, 4.765], [0.015, 10.451, 4.463]], "Na": [[7.95, 4.692, 9.133], [4.979, 10.135, 8.62], [3.765, 1.226, 10.488], [2.967, 4.891, 5.22], [6.548, 7.67, 7.116], [0.008, 0.527, 1.24], [3.37, 4.802, 10.16], [7.325, 2.792, 6.51], [1.79, 10.141, 6.93], [10.127, 1.178, 8.86], [9.015, 9.331, 10.138]], "O": [[7.342, 7.601, 0.428], [0.717, 2.514, 4.455], [0.46, 10.058, 10.092], [1.219, 1.477, 7.403], [0.811, 9.69, 3.009], [7.064, 0.161, 4.35], [4.931, 7.94, 2.141], [0.992, 4.911, 0.327], [1.691, 4.164, 2.745], [2.609, 1.512, 3.029], [7.138, 2.829, 10.682], [9.567, 3.862, 2.642], [7.147, 3.969, 2.111], [10.306, 9.798, 5.964], [8.969, 4.927, 0.22], [6.904, 9.608, 1.993], [10.571, 7.663, 4.167], [8.143, 7.25, 2.991], [7.745, 10.227, 6.84], [3.246, 3.014, 7.802], [5.228, 9.39, 6.387], [5.019, 5.123, 3.162], [9.657, 0.595, 3.733], [5.736, 5.624, 0.292], [1.071, 3.367, 9.028], [10.144, 7.243, 10.012], [10.254, 5.154, 4.862], [4.383, 10.029, 3.867], [7.922, 1.443, 2.117], [3.274, 6.309, 1.226], [8.051, 2.175, 8.466], [10.191, 6.113, 7.658], [5.168, 4.262, 5.935], [4.969, 7.919, 10.32], [2.546, 8.773, 4.887], [7.626, 0.409, 10.3], [7.555, 5.368, 4.677], [1.191, 3.891, 6.666], [3.122, 2.483, 5.224], [5.661, 1.475, 9.158], [8.059, 2.579, 4.508], [5.199, 0.388, 1.215], [2.759, 10.038, 8.996], [1.027, 8.33, 8.325], [9.287, 8.594, 8.036], [1.821, 2.177, 0.578], [9.329, 8.98, 1.545], [9.921, 2.415, 0.215], [1.701, 0.327, 4.866], [1.626, 6.451, 6.104], [4.168, 3.456, 1.184], [0.241, 6.766, 1.737], [2.364, 6.568, 3.443], [3.157, 9.518, 1.707], [2.136, 8.132, 10.513], [4.849, 7.015, 4.779], [8.389, 7.852, 5.747], [6.696, 6.634, 9.037], [5.516, 1.421, 6.386]], "P": [[7.087, 1.742, 9.566], [2.044, 1.781, 4.443], [1.614, 9.22, 9.563], [1.681, 2.863, 7.718], [6.172, 6.929, 10.414]], "Si": [[8.917, 9.174, 6.544], [10.405, 7.487, 8.472], [8.143, 1.153, 3.716], [7.866, 8.309, 1.841]]}}, "structure_relaxed_by_dft": {"cubic_cell_side_angstrom": 10.812, "positions_angstrom": {"Al": [[2.604, 9.925, 3.357], [1.461, 7.386, 4.713], [3.592, 8.028, 0.734], [8.937, 6.735, 4.507], [10.318, 5.941, 0.315], [2.713, 2.883, 1.849], [4.34, 8.71, 5.088], [0.134, 3.97, 3.656], [4.107, 6.631, 2.941], [6.304, 10.758, 5.907], [8.578, 3.357, 0.993], [0.319, 5.383, 6.426], [6.909, 0.436, 1.141], [5.568, 4.398, 1.594], [4.424, 2.722, 6.452], [5.004, 9.768, 2.219], [10.624, 8.276, 2.48], [1.723, 5.759, 1.841], [8.074, 4.033, 3.588], [0.605, 3.198, 10.721], [5.756, 5.431, 4.765], [0.025, 10.443, 4.462]], "Na": [[8.004, 4.711, 9.12], [4.979, 10.151, 8.599], [3.763, 1.221, 10.474], [2.971, 4.902, 5.239], [6.56, 7.683, 7.129], [10.807, 0.524, 1.242], [3.382, 4.803, 10.157], [7.314, 2.794, 6.52], [1.789, 10.135, 6.916], [10.13, 1.187, 8.873], [9.018, 9.348, 10.149]], "O": [[7.344, 7.613, 0.42], [0.721, 2.508, 4.443], [0.462, 10.061, 10.09], [1.216, 1.464, 7.368], [0.813, 9.679, 3.004], [7.047, 0.158, 4.337], [4.934, 7.946, 2.149], [0.992, 4.905, 0.317], [1.687, 4.16, 2.732], [2.634, 1.534, 3.028], [7.138, 2.833, 10.693], [9.571, 3.845, 2.645], [7.15, 3.963, 2.126], [10.329, 9.792, 5.971], [8.966, 4.928, 0.235], [6.902, 9.612, 1.987], [10.57, 7.657, 4.16], [8.137, 7.25, 2.993], [7.752, 10.242, 6.824], [3.227, 3.007, 7.803], [5.236, 9.389, 6.386], [5.019, 5.125, 3.16], [9.65, 0.567, 3.736], [5.75, 5.635, 0.308], [1.042, 3.315, 9.024], [10.148, 7.249, 10.027], [10.251, 5.153, 4.859], [4.38, 10.03, 3.872], [7.928, 1.445, 2.114], [3.273, 6.318, 1.224], [8.058, 2.189, 8.479], [10.184, 6.114, 7.669], [5.158, 4.258, 5.931], [4.98, 7.921, 10.328], [2.543, 8.766, 4.875], [7.62, 0.416, 10.3], [7.553, 5.37, 4.675], [1.171, 3.89, 6.68], [3.109, 2.48, 5.239], [5.669, 1.494, 9.155], [8.065, 2.571, 4.516], [5.196, 0.394, 1.216], [2.757, 10.044, 8.99], [1.028, 8.332, 8.33], [9.283, 8.607, 8.047], [1.822, 2.171, 0.578], [9.331, 8.981, 1.544], [9.916, 2.413, 0.223], [1.718, 0.321, 4.831], [1.613, 6.449, 6.112], [4.173, 3.468, 1.168], [0.243, 6.761, 1.738], [2.362, 6.552, 3.447], [3.161, 9.523, 1.708], [2.142, 8.148, 10.514], [4.836, 7.01, 4.78], [8.398, 7.859, 5.752], [6.7, 6.627, 9.043], [5.509, 1.415, 6.383]], "P": [[7.091, 1.755, 9.573], [2.05, 1.784, 4.433], [1.616, 9.226, 9.562], [1.664, 2.848, 7.711], [6.179, 6.929, 10.418]], "Si": [[8.927, 9.184, 6.547], [10.398, 7.495, 8.483], [8.144, 1.145, 3.716], [7.863, 8.312, 1.839]]}}, "run_times": ["melt and quench on the learned potential PET-MAD-S 1.6 (with VASP's single points, to correct its pressure), 6 runs (100 to 103 atoms): 6,574 to 7,726 s each on 4 vCPUs (AMD EPYC).", "r²SCAN+rVV10 relaxation in VASP, 6 runs (100 to 103 atoms): 414 to 1,843 s each on 16 vCPUs (AMD EPYC, Intel Xeon).", "r²SCAN response to a field in VASP, 4 runs (101 to 103 atoms): 1,220 to 1,717 s each on 16 vCPUs (AMD EPYC).", "r²SCAN response to a field in VASP (again, by damped steps, as the Born charges had missed their sum rule) (102 atoms): 2,343 s on 16 vCPUs (AMD EPYC).", "r²SCAN+rVV10 force constants in VASP, 4 runs (101 to 103 atoms): 859 to 2,131 s each on 16 vCPUs (AMD EPYC, Intel Xeon).", "r²SCAN+rVV10 elastic constants in VASP, 6 runs (100 to 103 atoms): 1,341 to 2,232 s each on 16 vCPUs (AMD EPYC, Intel Xeon).", "HSE06 levels in VASP, 4 runs (101 to 103 atoms): 95 to 167 s each on 16 vCPUs (AMD EPYC, Intel Xeon).", "r²SCAN optical spectrum in VASP, 4 runs (101 to 103 atoms): 501 to 648 s each on 16 vCPUs (AMD EPYC, Intel Xeon)."]}